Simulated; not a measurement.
{"formula": "CuMnO2", "space_group": "C2/m", "property": "each d shell's own U and V, and the gap and moments with them", "method": {"name": "linear response for U and V, starting from the crystal as relaxed in r²SCAN+U (U = 1.7 eV on Mn)", "program": "dft", "settings": {"element": "Mn"}, "run_in": "PBEsol+U+V", "as_run": ["The DFT code calculated U and V by linear response in PBEsol, in the ground state's magnetic order and with no atom moved, and repeated that until they were self-consistent."], "by_quantity": ["band gap, spin moment of Mn: PBEsol with its own U and V"], "in_general": "U, the repulsion within a d shell, and V, that with the ligands' p shells, come from their occupations' response to shifted levels, self-consistently in PBEsol, on the ground state's structure and magnetic order. A U belongs to its functional and orbitals, here the 2+ ions'. Gaps missed measured ones by 0.7 eV on average. A 3d oxide's valence top can be falsely O p, as in LiCoO₂. The DFT code calculates the states, their responses and each U and V. Our own scripts take means, gaps and orbitals' shares from its outputs, and the middle of any V that it gives only as a range.", "caveats": ["U and V are calculated, but the orbitals on which they act were chosen here partly for giving gaps nearer to some measured ones, perhaps including this crystal's."]}, "notes": ["The DFT code calculated U and V by linear response in PBEsol, in the ground state's magnetic order and with no atom moved, and repeated that until they were self-consistent.", "The d shell is full on Cu, which gets no U, since a full shell barely responds."], "values": {"mean_U_by_linear_response_in_eV": 7.49, "mean_V_to_the_ligands_by_linear_response_in_eV": 1.15, "band_gap_by_PBEsol+U+V_in_eV": 0.76, "largest_moment_of_an_atom_by_PBEsol+U+V_in_μB": 3.48, "d_share_of_the_valence-band_top_by_PBEsol+U+V_in_%": 74}, "structure": {"cell": {"a": 5.617, "b": 2.895, "c": 5.87, "beta": 103.99}, "sites": [["Cu", "2a", 0, 0, 0], ["Mn", "2d", 0, 0.5, 0.5], ["O", "4i", 0.0937, 0, 0.3197]], "relaxed_in": "r²SCAN+U (U = 1.7 eV on Mn)", "starting_structure": "a calculated one from the Materials Project"}, "notes_on_the_results": {"notes": ["U: Mn 7.49 eV. V: Mn–O 1.14 to 1.17 eV at 1.94 Å. The Mn–O bonds of 2.27 Å take the V of those of 1.95 Å, here and in the mean, since they join the same two atoms of the cell.", "Raising the d levels of one Mn atom drives electrons out of its shell at 0.164 per eV with the potential held, and at 0.0772 once the other electrons have responded. U is roughly the difference of those two rates' reciprocals.", "Occupations of the natural d orbitals, out of 1: Mn, 4.99 electrons, majority 0.99 × 4, 0.55 and minority 0.21, 0.11, 0.05 × 3.", "Band gap: U and V give 0.76 eV, the same U alone gives 0.34 eV, and plain PBEsol gives 0.43 eV.", "Moments within atomic spheres, with U and V, with the same U alone and with neither, in turn: Mn 3.48, 3.59 and 3.11 μB.", "Within 0.3 eV of the k-mesh's band edges, the valence band is 71% Cu d, 15% O p and 3% Mn d, and the conduction band 42% Mn d, 34% O p and 11% Cu d. Here d is counted on the 2+ ions' orbitals."]}, "run_times": {"this_calculation": ["PBEsol+U+V self-consistent Hubbard parameters by DFPT with ground states and bands (8 atoms, 24 k-points, 6-point q-mesh, spin-polarised): 3.0 min on 16 vCPUs (AMD EPYC)."]}}